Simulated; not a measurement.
{"formula": "Cu3TaTe4", "space_group": "P-43m", "property": "band gap under pressure", "method": {"name": "r²SCAN+rVV10, from cells of slightly less and more volume with the shape and atoms relaxed, at 0 K", "program": "dft", "known_error": "In our tests of r²SCAN on nine mostly stiff crystals without moments, the gap's dE/d ln V was on average 1.0 eV from the measured one and its dE/dP 7 meV per GPa, though a soft crystal's error per GPa can be many times that."}, "notes": ["The slopes leave out spin–orbit coupling, which can change them.", "The remaining notes are on the crystal's structure and ground state.", "r²SCAN+rVV10 puts Cu's and Ag's filled d levels too high, so such a compound's gap is typically 0.6 to 1.1 eV too narrow, and can close."], "caution": "Some of these results are doubtful; see the notes after them.", "values": {"gap_slope_with_pressure_meV_per_GPa": -39.4, "gap_slope_with_log_volume_eV": 1.5, "least_direct_gap_slope_with_log_volume_eV": 0.5, "hydrostatic_bulk_modulus_GPa": 38.1}, "structure": {"cell": {"a": 5.902}, "sites": [["Cu", "3c", 0, 0.5, 0.5], ["Ta", "1b", 0.5, 0.5, 0.5], ["Te", "4e", 0.2408, 0.2408, 0.2408]], "relaxed_in": "r²SCAN+rVV10", "starting_structure": "a calculated one from the Materials Project"}, "ground_state": {"method": "r²SCAN+rVV10", "program": "dft", "energy_above_hull_meV_per_atom": 0, "band_gap_eV": 1.25, "band_gap_with_spin_orbit_eV": 1.16, "magnetic_order": "none"}, "notes_on_the_results": {"notes": ["With 2% less and more volume (steps of 0.02 in ln V), and the shape and atoms relaxed, the pressure changes by +0.80 and −0.72 GPa, which is a bulk modulus of 38.1 GPa.", "The r²SCAN+rVV10 gap changes by −31 meV when squeezed and by +29 meV when stretched, so dE/d ln V is 1.50 eV and dE/dP is −39.4 meV per GPa.", "The least direct gap changes by −10 meV when squeezed and by +10 meV when stretched, so its dE/d ln V is 0.50 eV and its dE/dP is −13.0 meV per GPa.", "A slope of under 1 eV in the volume is within the method's error, so even its sign is unsure."]}, "run_times": {"this_property": ["r²SCAN+rVV10 relaxation in a fixed cell, 3 runs (8 atoms, 256 k-points): from 45 s (3 steps) to 54 s (4 steps) on 4 vCPUs (AMD EPYC), summing to 2.5 min.", "r²SCAN+rVV10 single point with band energies, 3 runs (8 atoms, 54 k-points, bands at 27 k-points): 16 to 18 s each on 4 vCPUs (AMD EPYC), summing to 50 s.", "Together these used 13 vCPU-minutes."]}}